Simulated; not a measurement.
{"formula": "Sr3Ga4O9", "space_group": "P-1", "property": "point defect", "of": {"defect": "interstitial H"}, "method": {"name": "HSE06 supercell at one k-point, with the atoms relaxed from where r²SCAN left them after a search in PBEsol, and corrected for its size, with r²SCAN's changes of energy in a larger supercell of 256 atoms", "program": "VASP 6.6.1, with our DFT code for the band gap and the permittivities, and pydefect 0.10.1 for the correction", "known_error": "Hydrogen's levels were 0.09 eV from measured ones on average in eight semiconductors, though in wide gaps it came out deep where a shallow state is also seen; those tests had no larger supercell and no relaxation in the hybrid."}, "notes": ["Charges from +1 to −1 were calculated, in a supercell of 96 atoms whose images lie 11.8 Å apart. There, at one mean-value k-point, away from Γ, VASP relaxed 38 defect structures with PBEsol, and then, with r²SCAN, the best at each charge that the defect held. A relaxation stops, often at its first step in the second functional, once it is predicted to gain under 4 meV more in the first or 8 meV in the second, and that gain is counted. One that runs out of steps may have up to 50 meV left. The size correction (after Kumagai and Oba) uses a static permittivity of 8.3 to 10.1 by axis.", "Only its likeliest places were calculated, so a lower one may have been missed. Only the nearest neighbours are listed, so longer bonds may be left out.", "The remaining notes are on the crystal's structure and ground state.", "The gap in r²SCAN is typically 20 to 30% too narrow, by our tests."], "caution": "Some of these results are doubtful; see the notes after them.", "values": {"host_band_gap_eV": 4.69, "stable_charges": [1, -1], "transition_levels": [{"charges": "+1/-1", "above_valence_band_eV": 3.83, "below_conduction_band_eV": 0.86}]}, "structure": {"cell": {"a": 6.752, "b": 8.037, "c": 9.721, "alpha": 85.1, "beta": 72.56, "gamma": 74.36}, "sites": [["Sr", "2i", 0.0587, 0.0521, 0.1889], ["Sr", "2i", 0.1855, 0.5684, 0.177], ["Sr", "2i", 0.3132, 0.2148, 0.4605], ["Ga", "2i", 0.2511, 0.7496, 0.4434], ["Ga", "2i", 0.3355, 0.5515, 0.7336], ["Ga", "2i", 0.3906, 0.1709, 0.8006], ["Ga", "2i", 0.4388, 0.8055, 0.919], ["O", "2i", 0.0195, 0.8168, 0.3761], ["O", "2i", 0.206, 0.3734, 0.7632], ["O", "2i", 0.2171, 0.7409, 0.6383], ["O", "2i", 0.2425, 0.0155, 0.8984], ["O", "2i", 0.292, 0.2423, 0.2027], ["O", "2i", 0.3016, 0.6359, 0.9123], ["O", "2i", 0.377, 0.5223, 0.371], ["O", "2i", 0.4104, 0.801, 0.1143], ["O", "2i", 0.4368, 0.8973, 0.3849]], "relaxed_in": "r²SCAN", "starting_structure": "a calculated one from the Materials Project"}, "ground_state": {"method": "r²SCAN", "program": "our DFT code", "energy_above_hull_meV_per_atom": 0, "magnetic_order": "none"}, "notes_on_the_results": {"notes": ["VASP then relaxed the perfect cell and three of the defect's structures in HSE06, on the same lattice. The perfect cell's atoms moved by up to 0.03 Å, which gained 0.06 eV, and the defect's structures were given the same moves beforehand. The valence-band top is the perfect cell's highest level, moved by r²SCAN's step from its k-point to the true top. The gap of 4.69 eV is HSE06's by our DFT code on r²SCAN's structure, plus the 0.05 eV by which relaxing widened it at the cell's k-point.", "With r²SCAN, VASP also relaxed the states that are stable or nearly so in a larger supercell, of 256 atoms whose images lie 15.7 Å apart, and corrected them likewise. That changed their energies by 0.00 eV at +1 and +0.01 eV at −1. HSE06 wasn't run in that cell, and its energies at those charges are given the same changes.", "As the Fermi level rises through the gap, the defect's charge goes from +1 to −1. (+1/−1) lies 3.83 eV above the valence-band top and 0.86 eV below the conduction-band bottom. It takes more than one electron at once (negative U), and there the charge 0 lies 0.80 eV higher by a hydrogen-like estimate.", "Counting from the valence-band top, the study from r²SCAN's energies, in HSE06's gap of 4.64 eV on r²SCAN's structure, has (+1/−1) at 3.65 eV.", "At a charge of +1, it has 1 O at 1.01 Å. At a charge of −1, it has 1 Ga at 1.74 Å.", "The defect's own relaxation in HSE06 gained 0.03 eV at +1, 0.04 eV at 0 and 0.02 eV at −1.", "From H₂ gas at 1000 K and 1 bar, whatever else that would form, H⁺ costs −2.14 eV with the Fermi level at the valence-band top.", "HSE06 often makes so wide a gap too narrow, by a few tenths of an eV or, in the widest, by over 2 eV, so levels may lie further from one edge or both than is given, and one just inside the true gap may be missed."]}, "run_times": {"this_property": ["Our DFT code, r²SCAN single point (32 atoms, 24 k-points): 13 s on 4 vCPUs (Intel Xeon 6975P-C).", "Our DFT code, HSE06 single point with band energies (32 atoms, 12 k-points, bands at 7 k-points): 5.2 min on 16 vCPUs (AMD EPYC).", "Our DFT code, r²SCAN single point with band energies (32 atoms, 60 k-points, bands at 4 k-points): 36 s on 4 vCPUs (AMD EPYC 9R45).", "Our DFT code, r²SCAN DFPT Γ-point phonons, permittivity and Born charges with their ground state (32 atoms, 24 k-points, further k-points of its own for the field's response): 2.4 min on 16 vCPUs (AMD EPYC).", "pydefect, finite-size charge corrections, 44 runs: 2 to 4 s each on 4 vCPUs, summing to 2.0 min.", "Its runs, timed or not, include those on the perfect crystal, and the semilocal search for the defect's structures."]}}